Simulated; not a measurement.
{"formula": "MgBr2", "space_group": "P-3m1", "property": "the cohesive energy", "method": {"name": "diffusion Monte Carlo on cohesion, starting from the crystal as relaxed in r²SCAN+rVV10", "program": "QMCPACK 4.4.0; Quantum ESPRESSO 7.5", "as_run": ["QMCPACK calculated the energy by diffusion Monte Carlo, with the nodes of LDA's orbitals, for the structure that r²SCAN+rVV10 relaxed, and moved no atom."], "by_quantity": ["cohesive energy: diffusion Monte Carlo"], "in_general": "Fixed-node diffusion Monte Carlo on LDA's orbitals with ccECP pseudopotentials, extrapolated from two supercells and two time steps, without vibrations or spin–orbit coupling. In our tests this set-up missed twelve simple crystals' measurements without zero-point energy (Goldzak et al., 2022) by 0.05 eV per atom on average and 0.12 at most. r²SCAN's average was 0.06. This set-up missed some compounds of Ti or later groups' metals by up to 0.8. Quantum ESPRESSO gives the crystal's orbitals and size corrections, and QMCPACK its energy. The free atoms are QMCPACK's on PySCF's orbitals, or PySCF's alone for H, Li, Be, Na and Mg. Our own scripts extrapolate the energies.", "caveats": ["The error is that of the walks' statistics and of the extrapolation from two supercells to an endless crystal, with an allowance for the fixed nodes and the pseudopotentials. That allowance, 0.06 eV per atom, mostly cancels between two forms of one formula. But a run scatters by about 0.02, or about its statistical error where that is larger, and such scatter doesn't cancel."]}, "notes": ["QMCPACK calculated the energy by diffusion Monte Carlo, with the nodes of LDA's orbitals, for the structure that r²SCAN+rVV10 relaxed, and moved no atom.", "The error is that of the walks' statistics and of the extrapolation from two supercells to an endless crystal, with an allowance for the fixed nodes and the pseudopotentials. That allowance, 0.06 eV per atom, mostly cancels between two forms of one formula. But a run scatters by about 0.02, or about its statistical error where that is larger, and such scatter doesn't cancel. The statistical error is a chosen aim, which longer walks would lower."], "caution": "Some of these results are doubtful; see the notes after them.", "values": {"cohesive_energy_by_diffusion_Monte_Carlo_in_eV_per_atom": 3.2, "correction_by_diffusion_Monte_Carlo_to_the_cohesive_energy_in_eV_per_atom": -0.1}, "structure": {"cell": {"a": 3.828, "c": 6.262}, "sites": [["Mg", "1a", 0, 0, 0], ["Br", "2d", "1/3", "2/3", 0.2395]], "relaxed_in": "r²SCAN+rVV10", "starting_structure": "a calculated one from the Materials Project"}, "notes_on_the_results": {"notes": ["Cohesive energy by diffusion Monte Carlo: 3.20 ± 0.07 eV per atom, from free atoms with the same pseudopotentials, without zero-point motion.", "r²SCAN+rVV10 itself gives 3.30 eV per atom, so the correction by diffusion Monte Carlo is −0.10 ± 0.07.", "The walks were in supercells of 12 and 48 atoms at a time step of 0.025 Ha⁻¹, and in the smaller at 0.05 too. Their cohesive energies were first corrected in LDA, by −0.007 and −0.003 eV per atom for their k-points, and by −0.426 and −0.107 for their size, after Kwee, Zhang and Krakauer (2008). The extrapolation to an endless crystal then changes the larger's by +0.009, and that to no time step by −0.001. The walks' statistics alone give an error of 0.013. Spin–orbit coupling, which is left out, lowers the free atoms by about 0.10 eV per atom, by measured or calculated levels, so the cohesive energy of MgBr₂ is too high by up to about that much, here and in a functional alike. In our tests this set-up bound four binary compounds of Mg or Al too weakly, by 0.05 to 0.12 eV per atom, so the cohesive energy of MgBr₂ may be too low by about that much."], "on_the_method": {"caveats": ["Spin–orbit coupling, which is left out, lowers the free atoms by about 0.10 eV per atom, by measured or calculated levels, so the cohesive energy of MgBr₂ is too high by up to about that much, here and in a functional alike. In our tests this set-up bound four binary compounds of Mg or Al too weakly, by 0.05 to 0.12 eV per atom, so the cohesive energy of MgBr₂ may be too low by about that much."], "uncertainty_of_the_calculation": {"cohesive energy": "0.07 eV per atom"}}}, "run_times": {"this_calculation": ["Quantum ESPRESSO, LDA ground states without and with the KZK finite-size correction (3 atoms, 144 k-points, 140 Ry cutoff): 16 s on 16 vCPUs (AMD EPYC)."]}}